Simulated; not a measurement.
{"formula": "SrSb2F10", "space_group": "Cc", "property": "point defect", "of": {"defect": "F vacancy", "site": ["F", "4a", 0.1248, 0.0549, 0.2156]}, "method": {"name": "r²SCAN+rVV10 supercell at one k-point, searched from several starting structures in PBEsol, corrected for its size, and set against HSE06's band edges", "program": "VASP 6.6.1, with our DFT code for the band edges and the permittivity, and pydefect 0.10.1 for the correction", "known_error": "Seven anion vacancies' levels were 0.6 eV from measured ones on average; formation energies were 0.5 eV off for Schottky and Frenkel pairs, nearly all in halides, and a like calculation of neutral oxygen vacancies was 0.8 eV off."}, "notes": ["Only the nearest neighbours are listed, so longer bonds may be left out.", "The remaining notes are on the crystal's structure and ground state.", "The gap of a halide in r²SCAN+rVV10 is typically 25 to 35% too narrow, by our tests."], "caution": "Some of these results are doubtful; see the notes after them.", "structure": {"cell": {"a": 17.475, "b": 4.732, "c": 10.019, "beta": 113.79}, "sites": [["Sr", "4a", 0, 0.0448, 0], ["Sb", "4a", 0.137, 0.4551, 0.3158], ["Sb", "4a", 0.3323, 0.0087, 0.6672], ["F", "4a", 0.0417, 0.4491, 0.6251], ["F", "4a", 0.0474, 0.266, 0.3544], ["F", "4a", 0.106, 0.2574, 0.936], ["F", "4a", 0.1248, 0.0549, 0.2156], ["F", "4a", 0.2379, 0.2492, 0.5978], ["F", "4a", 0.2871, 0.224, 0.2686], ["F", "4a", 0.2884, 0.2125, -0.0019], ["F", "4a", 0.3832, 0.2321, 0.8391], ["F", "4a", 0.3878, 0.2401, 0.5776], ["F", "4a", 0.429, 0.2309, 0.242]], "relaxed_in": "r²SCAN+rVV10", "starting_structure": "a guess, made by putting other elements into another crystal's structure, and relaxing or resizing it with learned potentials"}, "values": {"stable_charges": null, "transition_levels": null, "formation_energy_with_fermi_level_at_valence_band_top_eV": null, "formation_energy_with_fermi_level_in_mid_gap_eV": null}, "ground_state": {"method": "r²SCAN+rVV10", "program": "our DFT code", "energy_above_hull_meV_per_atom": 9, "magnetic_order": "none"}, "notes_on_the_results": {"notes": ["Charges from +3 to −1 were calculated, in a supercell of 78 atoms whose images lie 10.0 Å apart. There, at one mean-value k-point, away from Γ, VASP relaxed 13 defect structures with PBEsol, and then, with r²SCAN+rVV10, the best at each charge that the defect held. A relaxation stops, often at its first step in the second functional, once it is predicted to gain under 4 meV more in the first or 8 meV in the second, and that gain is counted. One that runs out of steps may have up to 50 meV left. The size correction (after Kumagai and Oba) uses a static permittivity of 5.6 to 9.3 by axis. Of two sites it is on the one that is lowest at a charge of +1, by 0.36 eV in PBEsol. Its other charges were started only there, and on another site its levels may differ. Of the ten sites that F has, only three were calculated.", "The band edges are HSE06's, by our DFT code, 4.9 eV apart. Aligned by the mean electrostatic potential, HSE06's valence-band top lies 0.56 eV below r²SCAN+rVV10's, and its conduction-band bottom 0.50 eV above r²SCAN+rVV10's, whose gap is 3.82 eV with the supercell's settings. These values leave out spin–orbit coupling, which hardly changes the ground state's gap. Unless it is said below, a deep level stays put while those edges move, so its depth changes by that edge's shift.", "The defect's levels aren't settled, since at a charge of +3, +2 and −1 the whole cell rearranged. Started from the same rearrangement, the perfect supercell falls by 0.29 eV in PBEsol, so at the search's rough settings the crystal itself isn't stable.", "The study goes on without counting those runs of the defect, so none of the numbers below is settled. That leaves no calculated state at a charge of +3, +2 and −1, though one there may be stable. It may lie far lower, so any formation energy below may be far too high, and any charge beyond those that were calculated is a guess. As the Fermi level rises through the gap, the defect's charge goes from +1 to 0. (+1/0) lies 3.55 eV above the valence-band top and 1.32 eV below the conduction-band bottom.", "At a charge of +1, one F atom nearby moves 1.0 Å, to lie between two empty sites, and then has 1 Sb at 2.14 Å, 1 F at 2.48 Å and 1 Sr at 2.54 Å, and 4 atoms have between them formed 2 F–Sb bonds of 2.08 to 2.39 Å. At a charge of 0, with one unpaired electron and 38% of the atoms' spin on one Sb, one F atom nearby moves 1.1 Å, to lie between two empty sites, and then has 1 Sb at 2.11 Å, 1 Sr at 2.49 Å and 1 F at 2.50 Å, while 2 other F atoms move 0.7 Å, and 4 atoms have between them formed 2 F–Sb bonds of 2.09 to 2.42 Å.", "Formation energy, not settled: 0.02 eV with the Fermi level in mid-gap (−2.42 eV at the valence-band top and 1.13 eV at the conduction-band bottom), under the conditions of growth that favour the defect most, with a chemical potential, counted from the element at 0 K, of −2.62 eV for F, in equilibrium with solid SrSbF₅ from the Materials Project, solid SbF₃ from the Materials Project and solid SrSb₂F₁₂ (structure by analogy). Where the energy is below zero, the defect would form until it had moved the Fermi level. These energies put the crystal 9 meV per atom above its competing phases of other formulas, which is within the functional's error, so it is taken as level with them, which narrows the chemical potentials' range or fixes them.", "At a charge of 0 the defect can capture a hole from the valence-band top, which frees 3.55 eV. Its luminescence isn't settled, since its levels aren't, so these numbers are only for information. The atoms then move, by 5.1 amu^½ Å in mass-weighted distance, and give 2.30 eV to phonons, so the emission peaks at 1.25 eV. Of that relaxation, 0.36 eV is the correction for the cell's size, mostly for the ions' polarisation beyond it. The motion and its forces are only those within the cell. By the forces that set off that motion, the phonons' mean energy is 42 meV, and so the Huang–Rhys factor is 54. That makes the band 0.74 eV wide at half its height in the cold, and 0.90 eV at 300 K. The two states' parabolas cross 0.17 eV up, which is the classical barrier to capture without light. Any error in HSE06's gap passes into these energies.", "At a charge of +3, +2 and −1 at least one starting structure didn't settle, or rearranged the whole cell, and is left out. It didn't settle on every site, so a lower one may have been missed.", "These further numbers aren't settled. States at a charge of +3, +2 and −1 aren't counted, since the whole cell rearranged. If they are counted, then by r²SCAN+rVV10's own states, at +3, +2, +1, 0 and −1, (+3/+1) lies 1.25 eV above the valence-band top, (+1/−1) lies 2.24 eV below the conduction-band bottom and the uncounted state at a charge of +2 misses being stable by 0.41 eV. A rearranged cell's energy may include the 0.29 eV that the perfect supercell gains too."]}, "run_times": {"this_property": ["Our DFT code, r²SCAN single point (26 atoms, 36 k-points): 33 s on 4 vCPUs (AMD EPYC).", "Our DFT code, r²SCAN single point (26 atoms, 108 k-points): 19 s on 16 vCPUs (AMD EPYC).", "Our DFT code, r²SCAN single point with band energies, 2 runs (26 atoms, 36 k-points): 14 s (bands at 12 k-points) and 29 s (bands at 64 k-points) on 16 vCPUs (AMD EPYC).", "Our DFT code, HSE06 single point with band energies (26 atoms, 16 k-points, bands at 1 k-point): 85 s on 16 vCPUs (AMD EPYC).", "Our DFT code, r²SCAN single point with band energies (26 atoms, 60 k-points, bands at 4 k-points): 13 s on 16 vCPUs (AMD EPYC).", "Our DFT code, r²SCAN DFPT Γ-point phonons, permittivity and Born charges with their ground state (26 atoms, 36 k-points, further k-points of its own for the field's response): 1.9 min on 16 vCPUs (AMD EPYC).", "pydefect, finite-size charge corrections, 16 runs: 2 to 4 s each on 4 vCPUs, summing to 38 s.", "Its runs, timed or not, include those on the perfect crystal, and any on an element, but not those behind its hull of competing phases."]}}